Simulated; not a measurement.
{"formula": "In2VBr4", "space_group": "Pbam", "property": "orbital make-up of the electronic states", "method": {"name": "r²SCAN+U+rVV10 (U = 1 eV on V), with Löwdin's projections of the states", "program": "our DFT code", "known_error": "In our tests on eleven compounds of Cr to Ni, VASP's U, which acts on other orbitals than our DFT code's, gave the d states 1 to 9 points more of the valence edge, in one made the lowest empty state another band's, and moved the d states' centre up by up to 0.4 eV and the anion's p down by up to 0.6 in the five where those were compared, while another choice of orbitals often changes a share by 10 to 60% of itself."}, "notes": ["Our DFT code projects the states on free atoms' orbitals, made orthogonal by Löwdin's method, and our own script averages over energy, so counts and shares are approximate.", "A shell's centre is the mean energy of the middle 80% of its filled states, over all its element's atoms, and its marks are the means around their 10% and 90% points. Its count includes its share of the bonds, so a formally empty shell has one too.", "Energies are from the valence-band top, and states are counted down to −17 eV. A shell may have gaps between its marks, so its centre is a mean and needn't be a level. Weight in a distant band can pull a mark far out, and the centre too.", "The U lowers the filled states of the shell that it acts on and raises the empty ones, so these figures depend on its size.", "The shares of the highest filled and the lowest empty state are means over any states that are degenerate with them. Those within 0.3 eV can differ, since a flatter band nearby can outweigh that state.", "The rest of the states lies in shells that aren't named, such as most elements' outer s, or in no orbital, as between the atoms. Most metals' empty p shells aren't projected on, so their neighbours' counts and shares take in part of that weight.", "These states are calculated without spin–orbit coupling, which would split Br 4p and In 5p.", "The remaining notes are on the crystal's structure and ground state.", "In our tests on five chlorides and bromides, the gap in r²SCAN with a U was up to 1.5 eV too narrow.", "r²SCAN+U+rVV10 can choose the wrong magnetic order, or give one to a crystal that really has none."], "caution": "The crystal's structure or ground state is in some doubt; see the notes after the results.", "values": {"filled_shells": {"In 5s": {"electrons_per_atom": 1.9, "centre_eV": -3.34, "lower_mark_eV": -5.8, "upper_mark_eV": -1.2}, "In 5p": {"electrons_per_atom": 0.9, "centre_eV": null, "lower_mark_eV": null, "upper_mark_eV": -1.4}, "V 3d": {"electrons_per_atom": 3.7, "centre_eV": -1.27, "lower_mark_eV": -3.9, "upper_mark_eV": -0.4}, "Br 4p": {"electrons_per_atom": 5.4, "centre_eV": -3.49, "lower_mark_eV": -5.2, "upper_mark_eV": -2.0}}, "shares_within_0.3_eV_of_the_valence_band_top_percent": {"V 3d": 59, "Br 4p": 22, "In 5s": 12, "In 5p": 7, "the rest": 1}, "shares_within_0.3_eV_of_the_conduction_band_bottom_percent": {"In 5p": 81, "Br 4p": 5, "V 3d": 4, "In 5s": 1, "the rest": 9}, "shares_of_the_highest_filled_state_percent": {"V 3d": 43, "In 5s": 28, "Br 4p": 24, "In 5p": 5}, "shares_of_the_lowest_empty_state_percent": {"In 5p": 82, "V 3d": 6, "Br 4p": 3, "the rest": 9}, "other_spins_edge_below_the_valence_band_top_eV": 0.6, "other_spins_edge_above_the_conduction_band_bottom_eV": 0.07, "top_and_bottom_have_opposite_spins": false}, "structure": {"cell": {"a": 8.9, "b": 11.84, "c": 3.951}, "sites": [["In", "4g", 0.0792, 0.3337, 0], ["V", "2b", 0, 0, 0.5], ["Br", "4g", 0.1734, 0.0775, 0], ["Br", "4h", 0.1441, 0.8064, 0.5]], "relaxed_in": "r²SCAN+U+rVV10 (U = 1 eV on V)", "starting_structure": "a calculated one from the Alexandria database"}, "ground_state": {"method": "r²SCAN+U+rVV10", "program": "our DFT code", "energy_above_hull_meV_per_atom": 23, "magnetic_order": "ferromagnetic", "kind_of_order_is_decided_in_this_method": false}, "notes_on_the_results": {"notes": ["Part of In 5p lies far down, among the s bands, which pull its lower mark down to −15.7 eV, and can pull its centre too, which comes out at −5.18 eV, so neither is given as a value.", "The remaining notes are on the crystal's structure and ground state.", "The magnetic order is undecided, since the lowest states are too close to rank with confidence.", "The gap depends on the order: in r²SCAN+U+rVV10 and on the same k-points, another state, with opposed spins and no net moment, has a gap that is 0.16 eV wider."]}, "run_times": {"this_property": ["Our DFT code, r²SCAN+U+rVV10 single point with density of states (14 atoms, 63 k-points, 490-point k-mesh for the density of states, spin-polarised): 77 s on 16 vCPUs (Intel Xeon)."]}}